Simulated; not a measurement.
{"formula": "Cr(BF4)Cl", "space_group": "C2/m", "property": "electric field gradients and quadrupole couplings", "method": {"name": "r²SCAN+U+rVV10 (U = 1 eV on Cr)", "program": "dft", "known_error": "In our tests on 74 crystals, none a known magnet or with a U, 83 quadrupole couplings lay typically 10% from the measured ones, but small ones can be far off, and in four salts with nearly degenerate d orbitals Fe's Mössbauer splittings were mostly 1.6 to 3 times too large."}, "notes": ["The gradients are for atoms at rest. Vzz is the tensor's principal value of largest size. A coupling is the size of eQVzz/h, for the isotope's tabulated quadrupole moment Q (Stone, IAEA, INDC(NDS)-0833, 2021). A site's number counts its element's sites in the structure's order.", "The gradients are those of the magnetic state, whose order, uneven filling of the orbitals or slight distortion can give a site a gradient or an asymmetry that the structure's symmetry forbids. Where it makes a site's atoms differ, the largest is given. An NQR line leaves out the hyperfine field of that order, which would split it.", "The remaining notes are on the crystal's structure and ground state.", "In our tests on five chlorides and bromides, the gap in r²SCAN with a U was up to 1.5 eV too narrow. We have tested no fluoride, whose gap may be several eV too narrow.", "r²SCAN+U+rVV10 can choose the wrong magnetic order, or give one to a crystal that really has none."], "caution": "Some of these results are doubtful; see the notes after them.", "structure": {"cell": {"a": 9.12, "b": 7.062, "c": 7.453, "beta": 120.41}, "sites": [["Cr", "4i", 0.2048, 0, 0.1784], ["B", "4i", 0.3883, 0, 0.7027], ["Cl", "4i", 0.0512, 0, 0.8156], ["F", "4i", 0.3521, 0, 0.492], ["F", "4i", 0.4288, 0, 0.1721], ["F", "8j", 0.1755, 0.3388, 0.26]], "relaxed_in": "r²SCAN+U+rVV10 (U = 1 eV on Cr)", "starting_structure": "a calculated one from the Alexandria database"}, "values": {"sites": {"Cr": {"Vzz_1e21_V_per_m2": -4.49, "asymmetry": 0.39, "isotope": "53Cr", "quadrupole_coupling_size_MHz": 16.3, "highest_NQR_line_MHz": 8.34}, "B": {"Vzz_1e21_V_per_m2": -0.67, "asymmetry": 0.91, "isotope": "11B", "quadrupole_coupling_size_MHz": 0.657, "highest_NQR_line_MHz": 0.371}, "Cl": {"Vzz_1e21_V_per_m2": -9.31, "asymmetry": 0.26, "Vzz_axis": "along b", "isotope": "35Cl", "quadrupole_coupling_size_MHz": 18.4, "highest_NQR_line_MHz": 9.29}, "F1": {"Vzz_1e21_V_per_m2": 17.3, "asymmetry": 0.06}, "F2": {"Vzz_1e21_V_per_m2": 16.6, "asymmetry": 0.14}, "F3": {"Vzz_1e21_V_per_m2": 16.2, "asymmetry": 0.1}}}, "ground_state": {"method": "r²SCAN+U+rVV10", "program": "dft", "energy_above_hull_meV_per_atom": 29, "magnetic_order": "antiferromagnetic"}, "notes_on_the_results": {"notes": ["By Löwdin's projections, Cl's p orbital along the axis of Vzz holds 1.94 electrons, and the two across it 1.78 each on average. These counts move charge from anions to cations, so they compare only between sites with like neighbours, and to about 0.03 electron. In our tests an imbalance of under 0.2 electron followed the gradient poorly.", "Where the asymmetry is near 1, Vzz's sign and axis say little.", "The remaining notes are on the crystal's structure and ground state.", "Started from a learned potential's guess instead, DFT relaxes the crystal into another form, with space group C2/m and 14.23 Å³ per atom, which is 18 meV per atom lower, and which the energy above the hull doesn't count.", "The electrons with a U may settle in several states, and this is the lowest that a search found in this cell."]}, "run_times": {"this_property": ["r²SCAN+U+rVV10 single point with electric field gradients (14 atoms, 192 k-points, spin-polarised): 34 s on 16 vCPUs (Intel Xeon).", "r²SCAN+U+rVV10 single point (14 atoms, 192 k-points, spin-polarised): 57 s on 16 vCPUs (Intel Xeon).", "Together these used 24 vCPU-minutes."]}}